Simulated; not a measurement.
{"formula": "AlVO4", "space_group": "I-4", "property": "band gap", "method": {"name": "HSE06, without phonons or spin–orbit coupling, but for the values that name the coupling", "program": "dft"}, "notes": ["Coordinates of k are in the reciprocal axes of the conventional cell."], "caution": "The crystal's structure or ground state is in some doubt; see the notes after the results.", "values": {"band_gap_eV": 5.02, "gap_type": "indirect", "valence_top_at": "Γ", "conduction_bottom_at": "zone-boundary point k = (0, 0, 1)", "least_direct_gap_eV": 5.18, "least_direct_gap_at": "Γ", "band_gap_with_spin_orbit_eV": 5.01}, "structure": {"cell": {"a": 5.547, "c": 7.937}, "sites": [["Al", "2a", 0, 0, 0], ["V", "2c", 0, 0.5, 0.25], ["O", "8g", 0.0439, 0.2536, 0.1267]], "relaxed_in": "r²SCAN", "starting_structure": "a calculated one from the Alexandria database"}, "ground_state": {"method": "r²SCAN", "program": "dft", "energy_above_hull_meV_per_atom": 40, "band_gap_eV": 3.83, "magnetic_order": "none"}, "notes_on_the_results": {"notes": ["The gap with spin–orbit coupling is HSE06's, less the 0.01 eV that the coupling takes from the gap in r²SCAN on this structure.", "The remaining notes are on the crystal's structure and ground state.", "The crystal lies 40 meV per atom above another structure of this formula, one from the Materials Project in space group P-1."], "on_the_method": {"known_error": "In our tests on 35 oxides of early transition metals to which it gave over 4 eV, HSE06's gap was always wider than the measured one, mostly an edge of absorption, by 1.0 eV on average."}}, "run_times": {"this_property": ["HSE06 single point with band energies (6 atoms, 4×4×4 k-mesh, bands at 1 k-point): 7 s on 16 vCPUs (AMD EPYC).", "r²SCAN+SOC single point with band energies (6 atoms, 4×4×4 k-mesh, with a search for the band edges over many further k-points): 6 s on 16 vCPUs (AMD EPYC).", "Together these used 3.5 vCPU-minutes.", "Of these, the runs added for a study of the band edges with spin–orbit coupling (methods run: r²SCAN+SOC) used 96 vCPU-seconds.", "A calculation may also rest on runs that weren't added for it."]}}